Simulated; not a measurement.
{"formula": "Mg4In5Ga", "space_group": "P-1", "property": "electric field gradients and quadrupole couplings", "method": {"name": "r²SCAN", "program": "dft", "known_error": "In our tests on 74 crystals, 83 quadrupole couplings of various elements lay typically 10% from the measured ones, and within 25% four times in five, though small ones can be far off."}, "notes": ["The gradients are for atoms at rest. Vzz is the tensor's principal value of largest size. A coupling is the size of eQVzz/h, for the isotope's tabulated quadrupole moment Q (Stone, IAEA, INDC(NDS)-0833, 2021). A site's number counts its element's sites in the structure's order.", "Spin–orbit coupling is left out, which can move the gradients at and beside In. In our tests it moved some heavy elements' by next to nothing, and Bi's in Bi₂Se₃ by over half."], "values": {"sites": {"Mg1": {"Vzz_1e21_V_per_m2": -0.2, "asymmetry": 0.18, "isotope": "25Mg", "quadrupole_coupling_size_MHz": 0.973, "highest_NQR_line_MHz": 0.29}, "Mg2": {"Vzz_1e21_V_per_m2": 0.09, "asymmetry": 0.62, "isotope": "25Mg", "quadrupole_coupling_size_MHz": 0.437, "highest_NQR_line_MHz": 0.123}, "In1": {"Vzz_1e21_V_per_m2": 3.06, "asymmetry": 0.33, "isotope": "115In", "quadrupole_coupling_size_MHz": 57.2, "highest_NQR_line_MHz": 9.44}, "In2": {"Vzz_1e21_V_per_m2": -3.83, "asymmetry": 0.48, "isotope": "115In", "quadrupole_coupling_size_MHz": 71.5, "highest_NQR_line_MHz": 11.7}, "In3": {"Vzz_1e21_V_per_m2": -5.06, "asymmetry": 0.18, "isotope": "115In", "quadrupole_coupling_size_MHz": 94.4, "highest_NQR_line_MHz": 15.7}, "Ga": {"Vzz_1e21_V_per_m2": 3.07, "asymmetry": 0.54, "Vzz_axis": "at 75° to its shortest bond (to Mg)", "isotope": "69Ga", "quadrupole_coupling_size_MHz": 12.7, "highest_NQR_line_MHz": 6.65}}}, "structure": {"cell": {"a": 5.439, "b": 6.332, "c": 7.138, "alpha": 76.45, "beta": 75.26, "gamma": 74.6}, "sites": [["Mg", "2i", 0.1979, 0.7955, 0.6065], ["Mg", "2i", 0.3983, 0.6053, 0.1913], ["In", "1a", 0, 0, 0], ["In", "2i", 0.2026, 0.3078, 0.602], ["In", "2i", 0.3907, 0.1087, 0.2065], ["Ga", "1c", 0, 0.5, 0]], "relaxed_in": "r²SCAN", "starting_structure": "a calculated one from the Alexandria database"}, "ground_state": {"method": "r²SCAN", "program": "dft", "energy_above_hull_meV_per_atom": 40, "magnetic_order": "none"}, "notes_on_the_results": {"notes": ["By Löwdin's projections, Ga's p orbital along the axis of Vzz holds 0.65 electrons, and the two across it 0.89 each on average. These counts move charge from anions to cations, so they compare only between sites with like neighbours, and to about 0.03 electron. In our tests such counts followed large changes of a gradient, but not always those of about 10%.", "At Mg1, Mg2, In1, In2 and In3, a coarser mesh of k-points may change the gradient by up to a quarter, or by 0.04 × 10²¹ V/m² where it is small."]}, "run_times": {"this_property": ["r²SCAN single point with electric field gradients, 2 runs (10 atoms): 31 s (864 k-points) and 57 s (1,800 k-points) on 16 vCPUs (AMD EPYC).", "r²SCAN single point (10 atoms, 378 k-points): 21 s on 16 vCPUs (AMD EPYC).", "Together these used 29 vCPU-minutes."]}}